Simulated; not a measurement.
{"formula": "Sc4AsSe3", "space_group": "I4/mmm", "property": "electric field gradients and quadrupole couplings", "method": {"name": "r²SCAN", "program": "dft", "known_error": "In our tests on 74 crystals, 83 quadrupole couplings of various elements lay typically 10% from the measured ones, and within 25% four times in five, though small ones can be far off."}, "notes": ["The gradients are for atoms at rest. Vzz is the tensor's principal value of largest size. A coupling is the size of eQVzz/h, for the isotope's tabulated quadrupole moment Q (Stone, IAEA, INDC(NDS)-0833, 2021). A site's number counts its element's sites in the structure's order."], "structure": {"cell": {"a": 5.459, "c": 10.963}, "sites": [["Sc", "4c", 0, 0.5, 0], ["Sc", "4e", 0, 0, 0.2395], ["As", "2a", 0, 0, 0], ["Se", "2b", 0, 0, 0.5], ["Se", "4d", 0, 0.5, 0.25]], "relaxed_in": "r²SCAN", "starting_structure": "a calculated one, made by putting other elements into a structure from the Materials Project or the Crystallography Open Database and relaxing it with the learned potential PET-OMat"}, "values": {"sites": {"Sc1": {"Vzz_1e21_V_per_m2": -2.52, "asymmetry": 0.09, "isotope": "45Sc", "quadrupole_coupling_size_MHz": 13.4, "highest_NQR_line_MHz": 2.87}, "Sc2": {"Vzz_1e21_V_per_m2": -1.11, "asymmetry": 0.0, "isotope": "45Sc", "quadrupole_coupling_size_MHz": 5.93, "highest_NQR_line_MHz": 1.27}, "As": {"Vzz_1e21_V_per_m2": -3.8, "asymmetry": 0.0, "Vzz_axis": "along c (towards a neighbouring Sc)", "isotope": "75As", "quadrupole_coupling_size_MHz": 28.6, "highest_NQR_line_MHz": 14.3}, "Se1": {"Vzz_1e21_V_per_m2": 2.89, "asymmetry": 0.0}, "Se2": {"Vzz_1e21_V_per_m2": -0.1, "asymmetry": 0.0}}}, "ground_state": {"method": "r²SCAN", "program": "dft", "energy_above_hull_meV_per_atom": 11, "magnetic_order": "none"}, "notes_on_the_results": {"notes": ["By Löwdin's projections, As's p orbital along the axis of Vzz holds 1.41 electrons, and the two across it 1.39 each on average. These counts move charge from anions to cations, so they compare only between sites with like neighbours, and to about 0.03 electron. In our tests an imbalance of under 0.2 electron followed the gradient poorly.", "At Sc1, Sc2, Se1 and Se2, a coarser mesh of k-points may change the gradient by up to a quarter, or by 0.04 × 10²¹ V/m² where it is small."]}, "run_times": {"this_property": ["r²SCAN single point with electric field gradients (8 atoms, 15×15×15 k-mesh): 14 s on 16 vCPUs (AMD EPYC).", "r²SCAN single point with electric field gradients (8 atoms, 1,152 k-points): 20 s on 4 vCPUs (AMD EPYC).", "r²SCAN single point (8 atoms, 600 k-points): 19 s on 4 vCPUs (AMD EPYC).", "Together these used 6.3 vCPU-minutes."]}}